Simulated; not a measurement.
{"formula": "TiCoPdGa", "space_group": "F-43m", "property": "plasma frequency and Fermi velocity", "method": {"name": "r²SCAN", "program": "The DFT code and BoltzTraP2 26.3.1", "known_error": "In our tests on 28 metals, its plasma frequencies missed the measured ones by 13% in the median and were mostly too high, most of all in the magnets Fe and FeSn, at 1.7 and 2.6 times the measured."}, "notes": ["BoltzTraP2 interpolated the bands from 180 irreducible k-points. The sums over the Fermi surface are at 300 K, without spin–orbit coupling. The plasma frequency is Drude's, unscreened. All electrons are taken to have one mean free path λ, which isn't calculated. Correlations that make electrons heavier are left out.", "These are the figures of the magnetic order that is given, and can change much with that order.", "The remaining notes are on the crystal's structure and ground state.", "r²SCAN puts the magnetic metals Cr, Fe and Co too low in energy beside many of their compounds, so one that has been made can seem unstable, most of all where that element is among its competing phases.", "r²SCAN can give a metal moments that are too large, or that the real one lacks, and can choose the wrong order."], "caution": "The crystal's structure or ground state is in some doubt; see the notes after the results.", "structure": {"cell": {"a": 6.053}, "sites": [["Ti", "4a", 0, 0, 0], ["Co", "4c", 0.25, 0.25, 0.25], ["Pd", "4d", 0.75, 0.75, 0.75], ["Ga", "4b", 0.5, 0.5, 0.5]], "relaxed_in": "r²SCAN", "starting_structure": "a calculated one from the Open Quantum Materials Database"}, "values": {"plasma_frequency_eV": 3.1, "rms_fermi_velocity_1e5_m_per_s": 3.68, "resistivity_times_mean_free_path_1e-16_ohm_m2": 19.1}, "ground_state": {"method": "r²SCAN", "program": "dft", "energy_above_hull_meV_per_atom": 37, "magnetic_order": "antiferromagnetic"}, "notes_on_the_results": {"notes": ["On their own k-mesh, these sums have 0.38 states per eV and atom at the Fermi level.", "The remaining notes are on the crystal's structure and ground state.", "In its magnetic order, a distortion strains the crystal by up to 0.4%, which is averaged out in the structure that is given."]}, "run_times": {"this_property": ["r²SCAN single point with band energies, 3 runs (8 atoms, 2,048 k-points, spin-polarised): from 46 s (bands at 75 k-points) to 61 s (bands at 320 k-points) on 16 vCPUs (Intel Xeon), summing to 2.6 min.", "BoltzTraP2, band interpolation and Boltzmann transport, 2 runs (8 atoms, 10 bands): 4 s (75 irreducible k-points) and 5 s (180 irreducible k-points) on 4 vCPUs (AMD EPYC).", "Together these used 43 vCPU-minutes."]}}